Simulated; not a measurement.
{"formula": "Ni2CuAl", "space_group": "P4/mmm", "property": "surface energy and work function", "of": {"face": "(1 1 1)", "termination": "Ni2CuAl, with Ni2CuAl at 2.05 Å beneath it as cut"}, "method": {"name": "r²SCAN on a slab", "program": "dft", "known_error": "In our r²SCAN tests, work functions were 0.2 eV too low on average and up to 0.7 (37 faces of 16 crystals), and five elements' mean surface energies within 21% of measurement; compounds' are untested."}, "notes": ["The slab has no spin, so any moment that Ni would take up at the face is left out.", "The surface stress is rough: in our test on one face of a metal, it went from 0.8 to 1.9 N/m with the mesh and the thickness.", "The cut breaks 18.3 Ni–Al (2.48 Å), 18.3 Ni–Cu (2.48 Å), 9.1 Cu–Al (2.59 Å) and 9.1 Ni–Ni (2.59 Å) bonds per nm², for the two new faces together.", "The slab is bare and stoichiometric. A learned potential (PET-OMat) chose its cut and starting positions, from which r²SCAN relaxed it. A reconstruction may have been missed, and no other thickness was tried."], "structure": {"cell": {"a": 3.667, "c": 3.332}, "sites": [["Ni", "2e", 0, 0.5, 0.5], ["Cu", "1a", 0, 0, 0], ["Al", "1c", 0.5, 0.5, 0]], "relaxed_in": "r²SCAN", "starting_structure": "a calculated one from the Open Quantum Materials Database", "slab": {"atoms": 28, "thickness_A": 14.3, "surface_cell": {"a": 4.95, "b": 4.95, "gamma": 63.1}}}, "values": {"surface_energy_J_per_m2": 2.02, "work_function_eV": 4.92, "tensile_surface_stress_averaged_over_directions_N_per_m": 2.3, "outer_atoms_move_out_from_slab_middle_A": {"Cu": 0.03, "Ni": -0.08, "Al": 0.06}}, "ground_state": {"method": "r²SCAN", "program": "dft", "energy_above_hull_meV_per_atom": 0, "magnetic_order": "none"}, "run_times": {"this_property": ["The learned potential PET-OMat, first guess at the structure, which DFT may not use (4 atoms): 17 s on 4 vCPUs (Intel Xeon).", "The learned potential PET-OMat, screening and relaxations of candidate slabs, 3 runs (at most 112 atoms): from 28 s (1 face) to 60 s (13 faces) on 16 vCPUs, summing to 1.9 min.", "r²SCAN relaxation in a fixed cell, 3 runs (cell with vacuum, 4 steps): from 11 s (20 atoms, 100 k-points) to 47 s (28 atoms, 64 k-points) on 16 vCPUs, summing to 90 s.", "r²SCAN single point, 3 runs (cell with vacuum): from 18 s (28 atoms, 121 k-points) to 51 s (16 atoms, 255 k-points) on 16 vCPUs, summing to 98 s.", "r²SCAN single point, 3 runs (4 atoms): from 30 s (4,500 k-points) to 69 s (3,872 k-points) on 4 vCPUs (Intel Xeon), summing to 2.5 min.", "Together these used 92 vCPU-minutes.", "These runs were for 3 cuts of its faces together."]}}